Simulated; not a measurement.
{"material": "amorphous Al₂Si₂O₇ on InP", "family": "amorphous insulators on silicon, germanium and other cubic channels", "design": {"channel": "InP", "host": "Si", "guest": "Al", "share": 0.5, "nitrogen": 0}, "what": "one periodic stack of amorphous Al₂Si₂O₇ and InP(001), with two interfaces", "formula": "Al30In48O117P40Si30", "method": "A stack is periodic, with two abrupt interfaces on InP(001), and has no native oxide, interlayer, hydrogen or fixed charge. Both of the channel's faces end in In. The insulator has just enough extra anions to take the electrons of the faces' cut bonds. The insulator was melted and quenched between the faces by the learned potential PET-MAD, with every mass set to 25 u, under restraints that keep the channel whole, its back bonds free of anions, the anions apart and the film unpolarised. Then r²SCAN relaxed it for up to about eight steps at one k-point, with the channel's inner planes held, and lined up the two sides by the potentials at their atoms. The insulator's edges are medians over 6 cells of the glass alone, which PET-MAD quenched and r²SCAN relaxed. They are from PBE0 with 1/ε∞ of exact exchange, in one snapshot of PET-MAD's zero-point and 300 K vibrations. The channel's edges are HSE06's at r²SCAN's lattice, with the valence edge raised as spin–orbit coupling raises r²SCAN's. The code is our DFT code, but for the channel's lattice and spin–orbit shift and the glass's ε∞, which are VASP's.", "check_against_measurements": {"summary": "This method failed its check, against internal photoemission from one group on 12 channels and photoemission from seven groups on silicon. Between channels, a change in the insulator's conduction edge over the channel's valence edge was 0.68 eV off (root mean square), where 0.5 was allowed and predicting no change gives 0.70. A change of insulator was 0.69 eV off for electrons, against 0.64, and 0.87 for holes, against 0.92. Without silica, both were about twice as far off as predicting no change. Against internal photoemission, the conduction edges of insulators other than silica lay 0.5 eV too low on silicon, on average, and 0.5 eV too high on germanium. Barriers for holes were 0.7 eV too high on average, and Al₂O₃'s and HfO₂'s on silicon 0.9 to 2.3 eV too high. Nine of the alloy channels weren't compared, SiGe among them. The channel's gap, which the barrier for electrons subtracts, is unchecked, as are the density, the permittivity and the bonds.", "properties": {}}, "caveats": ["The potential feels no long-range field, and it sets where the ions near the interface end up, and so the interface's dipole. Melting eight pairs again in r²SCAN moved their mean barriers by up to 0.7 eV, and the standard errors leave that out.", "A stack has a gap if r²SCAN gives it over 0.3 eV at its one k-point. The others are averaged in, and the mean is unsound if they are the majority.", "By our own rule, a cell is partly crystallised if its cations' strongest Bragg peak is over half a perfect crystal's. Glassy ones have 0.15 to 0.4 of it, and some lie between.", "The hybrid's gaps of these glasses can miss those of real films by about 2 eV either way. Silica's is 9.9 eV against a measured 8.9 (Afanas'ev and Stesmans, 2000)."], "against_photoemission": "This very pair wasn't compared. In the check's Al₂O₃ on InP, the insulator's conduction edge over the channel's valence edge is within 0.1 eV of one group's measured value, and the barrier for holes is 1.08 eV above what follows from that group's gap of the insulator. This design may miss by another amount.", "this_stack": {"electron_barrier_ev": 4.44, "hole_barrier_ev": 2.786, "r2scan_gap_at_one_k_point_ev": 1.795}, "mean_of_all_stacks": {"electron_barrier_ev": 4.414, "hole_barrier_ev": 2.811, "percent_with_a_gap": 100.0}, "partly_crystallised": false, "strongest_bragg_peak_of_the_cations": 0.208, "mean_atom_of_the_channel_faces": {"bonds_to_insulator_anions": 2.25, "bonds_to_insulator_cations": 0.438, "bonds_along_the_face": 0.0, "share_with_under_four_bonds": 0.0}, "largest_force_left_ev_angstrom": 0.076, "quench_ps": 13.8, "structure_from_learned_potential": {"lattice_angstrom": [[11.81, 0.0, 0.0], [0.0, 11.81, 0.0], [0.0, 0.0, 34.213]], "sites_fractional": [["In", 0.989, 0.9693, 0.4407], ["In", 0.2281, 0.2401, 0.425], ["In", 0.0191, 0.5459, 0.4262], ["In", 0.2552, 0.7734, 0.4313], ["In", 0.4993, 0.0144, 0.4259], ["In", 0.7417, 0.2351, 0.4278], ["In", 0.5193, 0.5211, 0.4354], ["In", 0.7406, 0.7615, 0.4247], ["P", 0.1218, 0.3891, 0.3885], ["P", 0.372, 0.1368, 0.3843], ["P", 0.1226, 0.8867, 0.3881], ["P", 0.3768, 0.6304, 0.3926], ["P", 0.6258, 0.3811, 0.3907], ["P", 0.887, 0.1197, 0.3923], ["P", 0.6166, 0.884, 0.3838], ["P", 0.8711, 0.6362, 0.3843], ["In", 0.9997, 0.2516, 0.3462], ["In", 0.2508, 0.0036, 0.3443], ["In", 0.0044, 0.7574, 0.3443], ["In", 0.2565, 0.5049, 0.3458], ["In", 0.5044, 0.2578, 0.3445], ["In", 0.7566, 0.0046, 0.3456], ["In", 0.4967, 0.749, 0.3447], ["In", 0.7509, 0.501, 0.345], ["P", 0.125, 0.125, 0.302], ["P", 0.375, 0.375, 0.302], ["P", 0.125, 0.625, 0.302], ["P", 0.375, 0.875, 0.302], ["P", 0.625, 0.125, 0.302], ["P", 0.875, 0.375, 0.302], ["P", 0.625, 0.625, 0.302], ["P", 0.875, 0.875, 0.302], ["In", 0.0, 0.0, 0.2589], ["In", 0.25, 0.25, 0.2589], ["In", 0.0, 0.5, 0.2589], ["In", 0.25, 0.75, 0.2589], ["In", 0.5, 0.0, 0.2589], ["In", 0.75, 0.25, 0.2589], ["In", 0.5, 0.5, 0.2589], ["In", 0.75, 0.75, 0.2589], ["P", 0.125, 0.375, 0.2157], ["P", 0.375, 0.125, 0.2157], ["P", 0.125, 0.875, 0.2157], ["P", 0.375, 0.625, 0.2157], ["P", 0.625, 0.375, 0.2157], ["P", 0.875, 0.125, 0.2157], ["P", 0.625, 0.875, 0.2157], ["P", 0.875, 0.625, 0.2157], ["In", 0.0, 0.25, 0.1726], ["In", 0.25, 0.0, 0.1726], ["In", 0.0, 0.75, 0.1726], ["In", 0.25, 0.5, 0.1726], ["In", 0.5, 0.25, 0.1726], ["In", 0.75, 0.0, 0.1726], ["In", 0.5, 0.75, 0.1726], ["In", 0.75, 0.5, 0.1726], ["P", 0.125, 0.125, 0.1294], ["P", 0.375, 0.375, 0.1294], ["P", 0.125, 0.625, 0.1294], ["P", 0.375, 0.875, 0.1294], ["P", 0.625, 0.125, 0.1294], ["P", 0.875, 0.375, 0.1294], ["P", 0.625, 0.625, 0.1294], ["P", 0.875, 0.875, 0.1294], ["In", 0.0052, 0.9972, 0.0854], ["In", 0.2512, 0.2484, 0.0869], ["In", 0.0121, 0.4928, 0.0858], ["In", 0.2337, 0.7572, 0.0841], ["In", 0.4959, 0.0038, 0.0883], ["In", 0.7538, 0.2523, 0.0875], ["In", 0.5055, 0.4946, 0.0885], ["In", 0.7678, 0.7328, 0.0887], ["P", 0.1444, 0.3798, 0.0401], ["P", 0.3646, 0.1155, 0.0446], ["P", 0.1013, 0.8678, 0.0359], ["P", 0.3657, 0.6116, 0.0499], ["P", 0.6369, 0.3812, 0.044], ["P", 0.8936, 0.1426, 0.0445], ["P", 0.6387, 0.8717, 0.0548], ["P", 0.9011, 0.6266, 0.0426], ["In", 0.0482, 0.2336, 0.9983], ["In", 0.2477, 0.9807, 0.9973], ["In", 0.9258, 0.7812, 0.9832], ["In", 0.2892, 0.489, 0.9953], ["In", 0.4989, 0.2484, 0.0112], ["In", 0.7487, 0.0136, 0.017], ["In", 0.4915, 0.7562, 0.024], ["In", 0.7713, 0.5065, 0.0024], ["O", 0.6945, 0.479, 0.5133], ["O", 0.8277, 0.9531, 0.8899], ["O", 0.5629, 0.2948, 0.5063], ["O", 0.1416, 0.6587, 0.8845], ["Si", 0.0611, 0.7672, 0.8896], ["O", 0.6088, 0.8748, 0.5692], ["O", 0.0866, 0.3609, 0.6577], ["O", 0.0549, 0.3143, 0.8201], ["Si", 0.8639, 0.5666, 0.6831], ["Al", 0.6907, 0.0038, 0.5561], ["Al", 0.8273, 0.8971, 0.5049], ["O", 0.6074, 0.1038, 0.9976], ["Si", 0.8204, 0.0292, 0.9305], ["O", 0.694, 0.8927, 0.7118], ["Al", 0.8578, 0.0362, 0.843], ["O", 0.5049, 0.4447, 0.5568], ["O", 0.5954, 0.9455, 0.8668], ["Si", 0.5686, 0.8026, 0.531], ["O", 0.0968, 0.6882, 0.4495], ["Al", 0.4163, 0.3268, 0.5093], ["Si", 0.4818, 0.1539, 0.5764], ["O", 0.5674, 0.6608, 0.769], ["Al", 0.8152, 0.3682, 0.5232], ["Si", 0.4746, 0.752, 0.6736], ["O", 0.3596, 0.9502, 0.8606], ["Al", 0.1742, 0.6054, 0.565], ["Al", 0.154, 0.3326, 0.9055], ["O", 0.1988, 0.5483, 0.6649], ["O", 0.8291, 0.4031, 0.9522], ["O", 0.9016, 0.0577, 0.6207], ["O", 0.1051, 0.513, 0.5958], ["Al", 0.7027, 0.4852, 0.8382], ["Si", 0.1051, 0.6347, 0.6814], ["O", 0.245, 0.5526, 0.9437], ["O", 0.2437, 0.9198, 0.6229], ["Al", 0.6565, 0.1627, 0.5011], ["Al", 0.0696, 0.2827, 0.6991], ["Al", 0.6295, 0.9003, 0.6218], ["O", 0.3566, 0.5878, 0.875], ["Al", 0.7965, 0.8337, 0.6825], ["O", 0.515, 0.9612, 0.9448], ["O", 0.7612, 0.6898, 0.979], ["Si", 0.7304, 0.4399, 0.919], ["O", 0.6853, 0.7503, 0.9092], ["Si", 0.5386, 0.5716, 0.7352], ["Al", 0.0834, 0.7605, 0.4955], ["O", 0.3522, 0.7418, 0.6522], ["O", 0.0111, 0.774, 0.9333], ["Al", 0.8167, 0.3039, 0.6933], ["O", 0.9981, 0.8657, 0.6175], ["O", 0.0531, 0.5215, 0.7896], ["O", 0.0459, 0.3202, 0.9421], ["O", 0.3157, 0.2513, 0.4807], ["O", 0.8353, 0.9191, 0.56], ["O", 0.6556, 0.5333, 0.9463], ["O", 0.8805, 0.3031, 0.8774], ["O", 0.4491, 0.4749, 0.7468], ["Si", 0.5731, 0.9526, 0.705], ["O", 0.0375, 0.3548, 0.7417], ["Si", 0.7658, 0.4705, 0.7523], ["Al", 0.4421, 0.8358, 0.9484], ["Si", 0.3019, 0.0441, 0.6227], ["O", 0.6614, 0.5116, 0.7258], ["Al", 0.4204, 0.318, 0.9312], ["Si", 0.9467, 0.5566, 0.5167], ["O", 0.6943, 0.0806, 0.9305], ["O", 0.5694, 0.5631, 0.8453], ["O", 0.1684, 0.2348, 0.537], ["Si", 0.2403, 0.069, 0.7031], ["O", 0.9269, 0.7127, 0.7839], ["O", 0.7781, 0.8658, 0.6312], ["Al", 0.0482, 0.9019, 0.6644], ["O", 0.8462, 0.6498, 0.5102], ["O", 0.7164, 0.3183, 0.5591], ["Si", 0.6607, 0.6777, 0.9466], ["Al", 0.4366, 0.5573, 0.5315], ["O", 0.6481, 0.6323, 0.4542], ["O", 0.5419, 0.2158, 0.6128], ["O", 0.1354, 0.9912, 0.6911], ["O", 0.5667, 0.7796, 0.6406], ["Al", 0.3851, 0.3828, 0.7783], ["O", 0.1477, 0.1151, 0.9721], ["O", 0.9859, 0.099, 0.8382], ["O", 0.2842, 0.0452, 0.5145], ["O", 0.9014, 0.1384, 0.9374], ["O", 0.9854, 0.5946, 0.6639], ["O", 0.9134, 0.4547, 0.5457], ["O", 0.2229, 0.8127, 0.4934], ["O", 0.1361, 0.1364, 0.464], ["Si", 0.5722, 0.0805, 0.9509], ["Al", 0.7056, 0.8551, 0.8749], ["O", 0.7694, 0.5141, 0.8827], ["Si", 0.1619, 0.4456, 0.6316], ["Si", 0.8737, 0.7844, 0.8205], ["O", 0.4721, 0.8578, 0.7048], ["O", 0.4934, 0.1914, 0.9439], ["Al", 0.2505, 0.2009, 0.7654], ["O", 0.7372, 0.7525, 0.8334], ["Al", 0.9083, 0.2855, 0.9259], ["Si", 0.2349, 0.5657, 0.8966], ["O", 0.4094, 0.4184, 0.8256], ["O", 0.2614, 0.3727, 0.6109], ["O", 0.8006, 0.6861, 0.6837], ["Al", 0.5888, 0.6959, 0.8162], ["O", 0.5371, 0.7211, 0.9636], ["O", 0.1473, 0.8743, 0.8809], ["Si", 0.2421, 0.785, 0.63], ["O", 0.4961, 0.6344, 0.6959], ["O", 0.3674, 0.9167, 0.4471], ["Si", 0.0871, 0.1852, 0.8346], ["O", 0.2989, 0.5754, 0.5412], ["O", 0.3336, 0.0716, 0.6684], ["O", 0.4829, 0.0158, 0.8045], ["O", 0.2301, 0.3611, 0.7749], ["O", 0.9876, 0.8779, 0.4972], ["Al", 0.4473, 0.0897, 0.7642], ["O", 0.8232, 0.4417, 0.6714], ["O", 0.9625, 0.4825, 0.4769], ["O", 0.7664, 0.5243, 0.7951], ["O", 0.5705, 0.1052, 0.5425], ["O", 0.8346, 0.9406, 0.9682], ["Al", 0.2071, 0.133, 0.9246], ["O", 0.414, 0.0445, 0.5944], ["O", 0.7538, 0.1363, 0.8519], ["O", 0.1374, 0.7667, 0.6659], ["O", 0.3728, 0.854, 0.9942], ["O", 0.186, 0.145, 0.8063], ["O", 0.3408, 0.797, 0.9155], ["O", 0.1848, 0.4479, 0.8795], ["Si", 0.4835, 0.9275, 0.8394], ["Si", 0.2191, 0.1592, 0.5023], ["Si", 0.9897, 0.6101, 0.7612], ["O", 0.0593, 0.6394, 0.5283], ["O", 0.399, 0.2337, 0.7692], ["O", 0.9406, 0.2086, 0.6914], ["O", 0.6864, 0.0425, 0.6037], ["Al", 0.6982, 0.6322, 0.5036], ["O", 0.0809, 0.652, 0.7283], ["Al", 0.3308, 0.9151, 0.4977], ["O", 0.2691, 0.0012, 0.9274], ["Si", 0.7519, 0.2663, 0.8639], ["O", 0.7793, 0.2605, 0.4877], ["O", 0.3054, 0.0564, 0.7449], ["Si", 0.0937, 0.3895, 0.7824], ["O", 0.6887, 0.3417, 0.8322], ["O", 0.1865, 0.1969, 0.7151], ["O", 0.5787, 0.0021, 0.6595], ["O", 0.2047, 0.7265, 0.5912], ["O", 0.2169, 0.1381, 0.608], ["O", 0.2786, 0.2675, 0.9267], ["O", 0.7442, 0.0341, 0.5095], ["Si", 0.2782, 0.8994, 0.8935], ["O", 0.6088, 0.1311, 0.4525], ["O", 0.4561, 0.8595, 0.5162], ["O", 0.8572, 0.9171, 0.8131], ["O", 0.5494, 0.0628, 0.7301], ["O", 0.4325, 0.4698, 0.4867], ["O", 0.9576, 0.7621, 0.8576], ["Si", 0.8831, 0.9289, 0.6051], ["O", 0.9124, 0.9388, 0.6876], ["O", 0.1337, 0.1957, 0.882], ["O", 0.4737, 0.4134, 0.8983], ["O", 0.4922, 0.7945, 0.8293], ["Si", 0.449, 0.4939, 0.8609], ["Al", 0.877, 0.089, 0.6693], ["Si", 0.616, 0.3881, 0.5387], ["O", 0.826, 0.8934, 0.4514], ["O", 0.6904, 0.7996, 0.5062], ["Al", 0.2451, 0.2572, 0.5805], ["O", 0.8857, 0.5469, 0.734], ["O", 0.6866, 0.3131, 0.9068], ["O", 0.5537, 0.6616, 0.5313], ["O", 0.7894, 0.3412, 0.7418], ["Al", 0.6345, 0.1328, 0.64], ["O", 0.7454, 0.1813, 0.6705], ["O", 0.389, 0.2426, 0.5555], ["O", 0.4166, 0.3768, 0.9793]]}, "structure_after_r2scan": {"lattice_angstrom": [[11.81, 0.0, 0.0], [0.0, 11.81, 0.0], [0.0, 0.0, 34.213]], "sites_fractional": [["In", 0.9926, 0.9627, 0.4419], ["In", 0.2261, 0.2341, 0.4259], ["In", 0.0178, 0.5383, 0.4253], ["In", 0.2526, 0.7637, 0.4302], ["In", 0.4958, 0.007, 0.4256], ["In", 0.7415, 0.2265, 0.4289], ["In", 0.5175, 0.5086, 0.4346], ["In", 0.7382, 0.7551, 0.4269], ["P", 0.1225, 0.3833, 0.3882], ["P", 0.3709, 0.1342, 0.3847], ["P", 0.1222, 0.8823, 0.388], ["P", 0.3778, 0.6238, 0.3924], ["P", 0.6281, 0.3733, 0.3906], ["P", 0.8887, 0.1144, 0.393], ["P", 0.6174, 0.8785, 0.3845], ["P", 0.8691, 0.6331, 0.3849], ["In", 0.9975, 0.2483, 0.3464], ["In", 0.2492, 0.0014, 0.3447], ["In", 0.0018, 0.7546, 0.3448], ["In", 0.255, 0.5022, 0.3457], ["In", 0.5029, 0.2551, 0.3446], ["In", 0.7557, 0.0027, 0.3464], ["In", 0.4955, 0.7465, 0.345], ["In", 0.7494, 0.4988, 0.3452], ["P", 0.125, 0.125, 0.302], ["P", 0.375, 0.375, 0.302], ["P", 0.125, 0.625, 0.302], ["P", 0.375, 0.875, 0.302], ["P", 0.625, 0.125, 0.302], ["P", 0.875, 0.375, 0.302], ["P", 0.625, 0.625, 0.302], ["P", 0.875, 0.875, 0.302], ["In", 0.0, 0.0, 0.2589], ["In", 0.25, 0.25, 0.2589], ["In", 0.0, 0.5, 0.2589], ["In", 0.25, 0.75, 0.2589], ["In", 0.5, 0.0, 0.2589], ["In", 0.75, 0.25, 0.2589], ["In", 0.5, 0.5, 0.2589], ["In", 0.75, 0.75, 0.2589], ["P", 0.125, 0.375, 0.2157], ["P", 0.375, 0.125, 0.2157], ["P", 0.125, 0.875, 0.2157], ["P", 0.375, 0.625, 0.2157], ["P", 0.625, 0.375, 0.2157], ["P", 0.875, 0.125, 0.2157], ["P", 0.625, 0.875, 0.2157], ["P", 0.875, 0.625, 0.2157], ["In", 0.0, 0.25, 0.1726], ["In", 0.25, 0.0, 0.1726], ["In", 0.0, 0.75, 0.1726], ["In", 0.25, 0.5, 0.1726], ["In", 0.5, 0.25, 0.1726], ["In", 0.75, 0.0, 0.1726], ["In", 0.5, 0.75, 0.1726], ["In", 0.75, 0.5, 0.1726], ["P", 0.125, 0.125, 0.1294], ["P", 0.375, 0.375, 0.1294], ["P", 0.125, 0.625, 0.1294], ["P", 0.375, 0.875, 0.1294], ["P", 0.625, 0.125, 0.1294], ["P", 0.875, 0.375, 0.1294], ["P", 0.625, 0.625, 0.1294], ["P", 0.875, 0.875, 0.1294], ["In", 0.0052, 0.9963, 0.0847], ["In", 0.2501, 0.2485, 0.086], ["In", 0.0119, 0.4938, 0.0848], ["In", 0.2335, 0.7575, 0.0835], ["In", 0.4956, 0.0036, 0.0879], ["In", 0.7533, 0.2515, 0.0866], ["In", 0.504, 0.4949, 0.0878], ["In", 0.7654, 0.7342, 0.0877], ["P", 0.1413, 0.3784, 0.0384], ["P", 0.3596, 0.1102, 0.0436], ["P", 0.0942, 0.8594, 0.0366], ["P", 0.3629, 0.6089, 0.048], ["P", 0.6289, 0.3748, 0.0426], ["P", 0.89, 0.1395, 0.0423], ["P", 0.6349, 0.871, 0.0524], ["P", 0.894, 0.6226, 0.0397], ["In", 0.0441, 0.231, 0.9967], ["In", 0.2378, 0.9743, 0.998], ["In", 0.8997, 0.7632, 0.979], ["In", 0.2849, 0.4877, 0.9925], ["In", 0.4907, 0.2431, 0.0086], ["In", 0.7437, 0.0131, 0.0135], ["In", 0.4866, 0.7562, 0.0212], ["In", 0.7623, 0.4946, 0.0004], ["O", 0.6913, 0.4623, 0.5136], ["O", 0.807, 0.9321, 0.8862], ["O", 0.5607, 0.2772, 0.5064], ["O", 0.1207, 0.6425, 0.8825], ["Si", 0.0401, 0.7511, 0.8865], ["O", 0.6058, 0.8556, 0.5675], ["O", 0.0821, 0.3324, 0.6543], ["O", 0.0354, 0.2912, 0.8158], ["Si", 0.8552, 0.5388, 0.6815], ["Al", 0.6881, 0.9859, 0.556], ["Al", 0.8299, 0.8849, 0.505], ["O", 0.6, 0.1, 0.9942], ["Si", 0.7993, 0.01, 0.9265], ["O", 0.6843, 0.8654, 0.7097], ["Al", 0.8382, 0.0162, 0.8394], ["O", 0.496, 0.4244, 0.5546], ["O", 0.5692, 0.9125, 0.8676], ["Si", 0.5684, 0.7859, 0.5286], ["O", 0.0946, 0.6805, 0.4486], ["Al", 0.4147, 0.3136, 0.5107], ["Si", 0.478, 0.1331, 0.5765], ["O", 0.5576, 0.6335, 0.7652], ["Al", 0.8126, 0.3504, 0.5253], ["Si", 0.4678, 0.7238, 0.6707], ["O", 0.3371, 0.9251, 0.8553], ["Al", 0.171, 0.5843, 0.5638], ["Al", 0.1344, 0.3192, 0.9027], ["O", 0.1906, 0.5217, 0.6649], ["O", 0.8078, 0.3849, 0.9501], ["O", 0.8979, 0.0335, 0.6213], ["O", 0.1052, 0.4898, 0.5944], ["Al", 0.6827, 0.4648, 0.8359], ["Si", 0.0957, 0.6087, 0.6802], ["O", 0.2267, 0.5293, 0.9397], ["O", 0.2425, 0.8952, 0.6226], ["Al", 0.6544, 0.1458, 0.5012], ["Al", 0.0628, 0.2589, 0.6966], ["Al", 0.6234, 0.877, 0.6205], ["O", 0.3359, 0.5722, 0.8709], ["Al", 0.7885, 0.8061, 0.6814], ["O", 0.4915, 0.9514, 0.9465], ["O", 0.7365, 0.6689, 0.9774], ["Si", 0.7074, 0.4201, 0.9172], ["O", 0.673, 0.7252, 0.9066], ["Si", 0.5292, 0.5428, 0.732], ["Al", 0.0841, 0.747, 0.4956], ["O", 0.3444, 0.7111, 0.6501], ["O", 0.9877, 0.7611, 0.9298], ["Al", 0.8105, 0.2763, 0.693], ["O", 0.9919, 0.8402, 0.6173], ["O", 0.0394, 0.4994, 0.7878], ["O", 0.026, 0.3048, 0.9393], ["O", 0.313, 0.2397, 0.4813], ["O", 0.8323, 0.8997, 0.5597], ["O", 0.6314, 0.5134, 0.9438], ["O", 0.8587, 0.2829, 0.875], ["O", 0.4357, 0.4495, 0.7431], ["Si", 0.5628, 0.9246, 0.7035], ["O", 0.0287, 0.3386, 0.7373], ["Si", 0.7556, 0.4428, 0.7511], ["Al", 0.4204, 0.8242, 0.9462], ["Si", 0.2979, 0.0205, 0.6223], ["O", 0.6508, 0.4792, 0.724], ["Al", 0.4018, 0.305, 0.9285], ["Si", 0.9469, 0.5393, 0.5148], ["O", 0.6722, 0.0583, 0.926], ["O", 0.5504, 0.5469, 0.8421], ["O", 0.1653, 0.2172, 0.5371], ["Si", 0.2321, 0.0444, 0.7024], ["O", 0.9103, 0.6914, 0.781], ["O", 0.7714, 0.841, 0.6302], ["Al", 0.0406, 0.8746, 0.6644], ["O", 0.8457, 0.631, 0.5073], ["O", 0.7115, 0.3052, 0.5608], ["Si", 0.638, 0.6564, 0.9439], ["Al", 0.4335, 0.542, 0.5297], ["O", 0.6483, 0.6169, 0.453], ["O", 0.5374, 0.1929, 0.6134], ["O", 0.129, 0.9648, 0.69], ["O", 0.5574, 0.7554, 0.6373], ["Al", 0.3703, 0.3607, 0.7755], ["O", 0.1399, 0.1069, 0.971], ["O", 0.967, 0.0785, 0.8356], ["O", 0.2852, 0.0313, 0.5134], ["O", 0.8793, 0.1191, 0.934], ["O", 0.9771, 0.5667, 0.6623], ["O", 0.9125, 0.4396, 0.5445], ["O", 0.2237, 0.7991, 0.4929], ["O", 0.135, 0.123, 0.4635], ["Si", 0.5546, 0.069, 0.9491], ["Al", 0.6876, 0.8309, 0.8726], ["O", 0.7468, 0.4928, 0.8806], ["Si", 0.1591, 0.421, 0.6305], ["Si", 0.855, 0.7649, 0.8169], ["O", 0.4633, 0.8284, 0.7023], ["O", 0.4753, 0.179, 0.9415], ["Al", 0.238, 0.1765, 0.7648], ["O", 0.7181, 0.7327, 0.8298], ["Al", 0.8879, 0.2666, 0.9236], ["Si", 0.2147, 0.5486, 0.8928], ["O", 0.3904, 0.403, 0.8223], ["O", 0.2615, 0.3502, 0.6107], ["O", 0.792, 0.6586, 0.6814], ["Al", 0.5713, 0.6765, 0.8119], ["O", 0.5174, 0.7091, 0.9603], ["O", 0.126, 0.8574, 0.8774], ["Si", 0.2354, 0.7604, 0.629], ["O", 0.4938, 0.6054, 0.6918], ["O", 0.3628, 0.9082, 0.4453], ["Si", 0.0685, 0.1646, 0.8325], ["O", 0.2956, 0.5573, 0.5394], ["O", 0.3265, 0.0494, 0.6681], ["O", 0.4739, 0.0045, 0.8054], ["O", 0.2161, 0.3372, 0.7731], ["O", 0.9886, 0.8645, 0.4978], ["Al", 0.4373, 0.0685, 0.7632], ["O", 0.816, 0.4128, 0.6702], ["O", 0.9684, 0.4662, 0.4753], ["O", 0.7544, 0.4981, 0.7936], ["O", 0.5687, 0.0874, 0.5426], ["O", 0.8146, 0.9241, 0.965], ["Al", 0.1904, 0.1202, 0.922], ["O", 0.4105, 0.0223, 0.5939], ["O", 0.7336, 0.1159, 0.8487], ["O", 0.1302, 0.7402, 0.6645], ["O", 0.3537, 0.8395, 0.9926], ["O", 0.1698, 0.1226, 0.8052], ["O", 0.32, 0.7834, 0.9132], ["O", 0.1627, 0.4323, 0.875], ["Si", 0.4643, 0.9055, 0.8366], ["Si", 0.2181, 0.1447, 0.5021], ["Si", 0.9756, 0.588, 0.7594], ["O", 0.0584, 0.6224, 0.5271], ["O", 0.3866, 0.2116, 0.7676], ["O", 0.9349, 0.1826, 0.6905], ["O", 0.6828, 0.02, 0.604], ["Al", 0.6979, 0.614, 0.5022], ["O", 0.067, 0.6302, 0.7266], ["Al", 0.331, 0.9016, 0.4962], ["O", 0.2492, 0.9879, 0.9222], ["Si", 0.73, 0.2456, 0.862], ["O", 0.7775, 0.2451, 0.4893], ["O", 0.2955, 0.0316, 0.7445], ["Si", 0.0798, 0.3678, 0.7793], ["O", 0.6641, 0.3212, 0.8307], ["O", 0.1764, 0.1713, 0.7142], ["O", 0.5694, 0.9764, 0.6583], ["O", 0.1975, 0.7066, 0.5895], ["O", 0.2129, 0.1135, 0.6067], ["O", 0.2598, 0.2556, 0.9234], ["O", 0.7433, 0.0189, 0.5099], ["Si", 0.2568, 0.8833, 0.8899], ["O", 0.6105, 0.1188, 0.452], ["O", 0.4592, 0.8445, 0.5119], ["O", 0.8384, 0.8976, 0.809], ["O", 0.537, 0.033, 0.7292], ["O", 0.4317, 0.4551, 0.4852], ["O", 0.9375, 0.7441, 0.8544], ["Si", 0.878, 0.9056, 0.6051], ["O", 0.9048, 0.911, 0.6873], ["O", 0.1134, 0.1807, 0.8796], ["O", 0.4552, 0.3993, 0.8951], ["O", 0.473, 0.7774, 0.8208], ["Si", 0.4299, 0.4786, 0.8576], ["Al", 0.8707, 0.0619, 0.6698], ["Si", 0.6122, 0.3711, 0.5385], ["O", 0.8291, 0.8867, 0.4515], ["O", 0.691, 0.7829, 0.5042], ["Al", 0.2425, 0.2347, 0.5806], ["O", 0.8735, 0.5216, 0.7324], ["O", 0.6659, 0.2921, 0.9051], ["O", 0.5515, 0.6451, 0.5294], ["O", 0.7825, 0.3135, 0.7415], ["Al", 0.6278, 0.1076, 0.6404], ["O", 0.7388, 0.1522, 0.6714], ["O", 0.3865, 0.2219, 0.5555], ["O", 0.4029, 0.3661, 0.9763]]}, "definitions": "The barrier for holes is the channel's valence edge less the insulator's, and that for electrons is the insulator's conduction edge less the channel's. By our own rule, the glass's valence edge passes over one filled level for every 20 anions, which in oxides usually puts it 0.2 to 0.7 eV under the highest, and with nitrogen can put it further. Its conduction edge passes over up to as many empty levels that are spread over fewer than ten atoms.", "run_times": ["r²SCAN and HSE06 on the channel's crystal in our DFT code (8 atoms): 28 s on 16 vCPUs (AMD EPYC).", "melt, quench and vibrations of the glass with PET-MAD, 6 runs (121 atoms): 1,973 to 2,787 s each on 4 vCPUs (AMD EPYC).", "r²SCAN relaxation of the glass in our DFT code, 6 runs (121 atoms): 88 to 274 s each on 16 vCPUs (AMD EPYC).", "levels of the glass in our DFT code, once with HSE06 and twice with dielectric-dependent PBE0, 6 runs (121 atoms): 221 to 248 s each on 16 vCPUs (AMD EPYC).", "melt and quench of the insulator on the channel with PET-MAD, 10 runs (265 atoms): 907 to 1,501 s each on 16 vCPUs (AMD EPYC, Intel Xeon).", "r²SCAN relaxation of the stack in our DFT code, 10 runs (265 atoms): 253 to 641 s each on 16 vCPUs (Intel Xeon)."]}